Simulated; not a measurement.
{"formula": "MoCo2Rh", "space_group": "Cmcm", "property": "magnetic ground state among collinear orders", "method": {"name": "r²SCAN", "program": "dft", "known_error": "On metals of V to Ni other than oxides and halides in our tests, it told rightly whether a magnet has a net moment or is an antiferromagnet in 82 of 96, made strong magnets' net moments 14% too large on average, and gave moments to 13 of 22 that have no magnetic order. Its competing phases and elements may have used any of our builds. Put on one zero, their energies agreed within 0.13 meV per atom in nine of ten, but about one magnetic run in fifty ended in another state."}, "notes": ["The moments are spins alone, and a site's is that within a sphere whose radius is about 0.4 of its atom's shortest bond.", "r²SCAN puts the magnetic metals Cr, Fe and Co too low in energy beside many of their compounds, so one that has been made can seem unstable, most of all where that element is among its competing phases.", "Plain r²SCAN's moments in the antiferromagnetic metals that we tested were about right where the measured ones are large, but 1 to 2 μB too high where those are about 2 μB or less. Plain r²SCAN also gives moments, small or large, to many metals that have no magnetic order."], "caution": "Some of these results are doubtful; see the notes after them.", "structure": {"cell": {"a": 5.316, "b": 8.939, "c": 4.206}, "sites": [["Mo", "4c", 0, 0.1626, 0.25], ["Co", "8g", 0.2438, 0.9213, 0.25], ["Rh", "4c", 0, 0.6619, 0.25]], "relaxed_in": "r²SCAN", "starting_structure": "a calculated one from the Open Quantum Materials Database"}, "values": {"magnetic_order": "antiferromagnetic", "kind_of_order_is_decided_in_this_method": true, "net_moment_μB_per_formula_unit": 0.0, "site_moments_μB": {"Mo": [0.16, -0.16], "Co": [1.42, -1.42], "Rh": [0.11, -0.11]}, "list_of_orders": [{"order": "the ground state's order (spins opposed in none of the Co–Co pairs at 2.53 Å, none at 2.58 Å and all at 3.74 Å)", "energy_meV_per_magnetic_atom": -23}, {"order": "spins opposed in none of the Co–Co pairs at 2.53 Å, all at 2.58 Å and half at 3.74 Å", "energy_meV_per_magnetic_atom": -8.5}, {"order": "parallel spins", "energy_meV_per_magnetic_atom": 0}, {"order": "spins opposed in none of the Co–Co pairs at 2.53 Å, all at 2.58 Å and none at 3.74 Å", "energy_meV_per_magnetic_atom": 8.8}, {"order": "spins opposed in all of the Co–Co pairs at 2.53 Å, none at 2.58 Å and none at 3.74 Å", "energy_meV_per_magnetic_atom": 36}]}, "ground_state": {"method": "r²SCAN", "program": "dft", "energy_above_hull_meV_per_atom": 70}, "notes_on_the_results": {"notes": ["By their coarse meshes of k-points, the list's energies can be several meV off.", "Spins are parallel out to 3.62 Å, and opposed in half of the Co–Co pairs at 3.72 Å and in none at 4.21 Å. The spins form (010) layers 1.4 to 3.1 Å apart, two up and two down.", "This is the lowest state found from 16 collinear starts. The list's distances and energies, per Co, are from rougher runs with fewer k-points, on the structure relaxed from parallel spins. With the two compared states relaxed and with the full k-points, this state lies 28 meV per Co below parallel spins. The list leaves out further states, from +35 up."]}}